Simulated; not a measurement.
{"formula": "Ba2H3F", "space_group": "Pmc2_1", "property": "band gap", "method": {"name": "HSE06, without phonons or spin–orbit coupling, but for the values that name the coupling", "program": "dft"}, "notes": ["HSE06's band edges were sought on its k-mesh, at points where the ground state's bands lie at or near their edges, and where its own levels pointed to a narrower gap. So a place that symmetry doesn't fix is usually taken from those bands, and is only rough.", "Coordinates of k are in the reciprocal axes of the conventional cell."], "structure": {"cell": {"a": 4.058, "b": 7.889, "c": 6.715}, "sites": [["Ba", "2a", 0, 0.1286, 0], ["Ba", "2b", 0.5, 0.3647, 0.4908], ["H", "2a", 0, 0.1828, 0.3846], ["H", "2a", 0, 0.4256, 0.7796], ["H", "2b", 0.5, 0.318, 0.1013], ["F", "2b", 0.5, 0.0768, 0.7117]], "relaxed_in": "r²SCAN", "starting_structure": "a calculated one from the Alexandria database"}, "values": {"band_gap_eV": 4.68, "gap_type": "indirect", "valence_top_at": "zone-boundary point k = (0, 0.5, 0)", "conduction_bottom_at": "near k = (0, 0.5, 0.41)", "least_direct_gap_eV": 4.81, "least_direct_gap_at": "near k = (0, 0.5, 0.33)", "band_gap_with_spin_orbit_eV": 4.66}, "ground_state": {"method": "r²SCAN", "program": "dft", "energy_above_hull_meV_per_atom": 19, "band_gap_eV": 4.04, "magnetic_order": "none"}, "notes_on_the_results": {"notes": ["The gap with spin–orbit coupling is HSE06's, less the 0.02 eV that the coupling takes from the gap in r²SCAN on this structure."], "on_the_method": {"known_error": "In our tests on ten ionic halides to which it gave 4 to 6 eV, HSE06 was 1.1 to 2.6 eV narrower than the measured band gap."}}, "run_times": {"this_property": ["HSE06 single point with band energies (12 atoms, 45 k-points, bands at 14 k-points): 15 s on 16 vCPUs (Intel Xeon).", "r²SCAN+SOC single point with band energies (12 atoms, 54 k-points, with a search for the band edges over many further k-points): 21 s on 16 vCPUs (Intel Xeon).", "Together these used 9.6 vCPU-minutes.", "Of these, the runs added for a study of the band edges with spin–orbit coupling (methods run: r²SCAN+SOC) used 5.6 vCPU-minutes.", "A calculation may also rest on runs that weren't added for it."]}}